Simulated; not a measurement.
{"formula": "NH4Ti(C2O4)2·2H2O", "space_group": "P6_422", "property": "altermagnetism and spin splitting", "method": {"name": "r²SCAN+U+rVV10 (U = 1.4 eV on Ti)", "program": "dft", "known_error": "Its classing of a given order agreed with a second analysis for all 137 antiferromagnets in our tests, so it is as sure as the calculated order and structure."}, "notes": ["The remaining notes are on the crystal's structure and ground state.", "r²SCAN+U+rVV10 can choose the wrong magnetic order, or give one to a crystal that really has none.", "A U can give moments to a compound with one d electron that really has none, as it does the metal SrVO₃, and VO₂, whose ions really pair."], "structure": {"cell": {"a": 8.891, "c": 10.885}, "sites": [["N", "3a", 0, 0, 0], ["H", "12k", 0.0261, 0.105, 0.721], ["H", "12k", 0.101, 0.3639, 0.8203], ["Ti", "3c", 0.5, 0, 0], ["C", "6j", 0.211, 0.422, 0.5], ["C", "6j", 0.3091, 0.6182, 0.5], ["O", "6h", 0.2494, 0, 0.5], ["O", "12k", 0.0753, 0.3487, 0.4369], ["O", "12k", 0.2386, 0.5498, 0.2244]], "relaxed_in": "r²SCAN+U+rVV10 (U = 1.4 eV on Ti)", "starting_structure": "a measured one from the Crystallography Open Database"}, "values": {"is_altermagnet": false, "largest_spin_moment_within_a_sphere_μB": 0.72}, "ground_state": {"method": "r²SCAN+U+rVV10", "program": "dft", "energy_above_hull_meV_per_atom": 64, "magnetic_order": "antiferromagnetic"}, "notes_on_the_results": {"notes": ["In the calculated order, spins are opposed in all of the Ti–Ti pairs at 5.74 Å. The real crystal's pattern can be another.", "It isn't an altermagnet, since a translation takes one spin's atoms to the other's, which makes the two spins' bands the same at every k-point. None of the orders that were searched is one."]}}